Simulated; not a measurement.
{"formula": "SrAg2F8", "space_group": "I422", "property": "electric field gradients and quadrupole couplings", "method": {"name": "r²SCAN", "program": "dft", "known_error": "In our tests on 74 crystals, 83 quadrupole couplings of various elements lay typically 10% from the measured ones, and within 25% four times in five, though small ones can be far off."}, "notes": ["The gradients are for atoms at rest. Vzz is the tensor's principal value of largest size. A coupling is the size of eQVzz/h, for the isotope's tabulated quadrupole moment Q (Stone, IAEA, INDC(NDS)-0833, 2021).", "The remaining notes are on the crystal's structure and ground state.", "In our tests on oxides and fluorides of Cu or Ag that is beyond divalent, the gap in r²SCAN was typically 45 to 65% narrower than HSE06's, which may itself be too wide."], "values": {"sites": {"Ag": {"Vzz_1e21_V_per_m2": -21.5, "asymmetry": 0.09}, "Sr": {"Vzz_1e21_V_per_m2": -1.0, "asymmetry": 0.0, "Vzz_axis": "along c", "isotope": "87Sr", "quadrupole_coupling_size_MHz": 7.38, "highest_NQR_line_MHz": 1.23}, "F": {"Vzz_1e21_V_per_m2": 21.0, "asymmetry": 0.05}}}, "structure": {"cell": {"a": 5.582, "c": 11.26}, "sites": [["Ag", "4d", 0, 0.5, 0.25], ["Sr", "2a", 0, 0, 0], ["F", "16k", 0.1703, 0.3194, 0.8684]], "relaxed_in": "r²SCAN", "starting_structure": "a calculated one, made by putting other elements into a structure from the Materials Project or the Crystallography Open Database and relaxing it with the learned potential PET-OMat"}, "ground_state": {"method": "r²SCAN", "program": "dft", "energy_above_hull_meV_per_atom": 0, "magnetic_order": "none"}, "run_times": {"this_property": ["r²SCAN single point with electric field gradients (11 atoms, 245 k-points): 8 s on 4 vCPUs (AMD EPYC)."]}}